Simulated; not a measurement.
{"formula": "Co2AsP", "space_group": "Pmn2_1", "property": "Bader charges", "method": {"name": "r²SCAN, with Bader's analysis of the density", "program": "our DFT code", "known_error": "In our tests on over 100 crystals, our DFT code's and VASP's mean charges of an element differed by 0.01 e in the median, and by about 0.3 e at most, in perchlorates, where our DFT code's match a calculation with all the electrons."}, "notes": ["A Bader charge is not an oxidation state: in a salt it's usually smaller, and in an alloy it also counts how the atoms share the space.", "Our own script averages the atoms' charges, and gives any maximum of the density on a bond between two like atoms of a non-metal or metalloid to those atoms.", "Electrons between the atoms, as in an electride, count as an atom's unless the density has a maximum there.", "The remaining notes are on the crystal's structure and ground state.", "r²SCAN puts the magnetic metals Cr, Fe and Co too low in energy beside many of their compounds, so one that has been made can seem unstable, most of all where that element is among its competing phases."], "caution": "The crystal's structure or ground state is in some doubt; see the notes after the results.", "structure": {"cell": {"a": 3.345, "b": 5.152, "c": 5.684}, "sites": [["Co", "2a", 0, 0.2386, 0], ["Co", "2a", 0, 0.7635, 0.0959], ["As", "2a", 0, 0.5524, 0.7151], ["P", "2a", 0, 0.0501, 0.3827]], "relaxed_in": "r²SCAN", "starting_structure": "a calculated one from the Open Quantum Materials Database"}, "values": {"mean_charges_e": {"Co": 0.22, "As": -0.14, "P": -0.3}, "mean_basin_volumes_Å3": {"Co": 9.9, "As": 15.1, "P": 14.0}}, "ground_state": {"method": "r²SCAN", "program": "our DFT code", "energy_above_hull_meV_per_atom": 76, "magnetic_order": "ferromagnetic"}, "notes_on_the_results": {"notes": ["The remaining notes are on the crystal's structure and ground state.", "DFT often gives a metal weak moments that the real one lacks, so this one's may not be real."]}, "run_times": {"this_property": ["Our DFT code, r²SCAN single point with Bader charges (8 atoms, 1,024 k-points, spin-polarised): 47 s on 16 vCPUs (AMD EPYC)."]}}